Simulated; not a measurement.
{"fragment": "SiH3SiHSiH3", "formula": "Si3H7", "covered_by": "Si*, 16 in the cell, or 13.7 a nm²", "face": "CoSi(100)", "about": "Part of a network of reactions for the thermal atomic layer deposition of CoSi on itself. The slab was cut from the crystal at rev-vdW-DF2's lattice (a = 4.419 Å), and is 7.5 Å thick, with its lowest 50% of atoms held and Co and Si outermost. In rev-vdW-DF2 it had the lowest surface energy, by only 1 to 3%, of 29 endings of 6 low-index faces that aren't polar, each in its smallest cell, at chemical potentials midway between those of the film's equilibria with its two neighbouring solids. In rev-vdW-DF2's tests of this slab with Cl, CO and an adatom, a finer k-mesh than the energies' moved an energy of adsorption by up to 0.008 eV (0.5%), a wider cell (where the site was the same) by 0.005 eV (0.3%), and more held layers by 0.01 eV (0.7%), where the percentages are of those energies' mean size. The clean slab has no moment in rev-vdW-DF2, but r²SCAN+rVV10 has a magnetic state that is 20 meV an atom lower, which isn't used.", "method": "Plane-wave PAW DFT in our DFT code. rev-vdW-DF2 made the structures and vibrations, from starts that learned potentials proposed, and r²SCAN+rVV10, optB88-vdW and RPBE are single points on those structures. optB88-vdW is close kin to rev-vdW-DF2, so their agreement shows little. RPBE has no dispersion, so it binds large fragments too weakly, to the slab and to each other. A star marks what is adsorbed. Energies are electronic, with no zero-point energy unless they say so. PET-MAD ran with D3 dispersion. The slab is Co48Si48, with its lowest 48 atoms held, in a cell of 1.17 nm² by 27.5 Å, with a dipole correction. Its k-mesh is 2×2 shifted for structures and 3×3 for energies, which are extrapolated from a Gaussian smearing of 0.2 eV. Each energy had a search for lower electronic states. rev-vdW-DF2's also tested for a magnet, and the other methods have spin only where it found one. In a bond or a structure the slab's atoms are marked (s) and the layer's (l), and z is from the slab's highest atom under the layer alone. Atoms count as bonded within 1.22 times the sum of their covalent radii plus 0.1 Å, and hollows of different stacking aren't told apart. Wavenumbers are with the slab held still, so by the reduced mass the stretch of a bond to one of its atoms is too low, by up to about half where that atom is much the lighter. The layer is held still too, so the stretch of a heavy atom's bond to one of its light atoms can be several times too low. The layer serves as the surface. Its atoms stay near their places in the lowest arrangement found in which all touch the slab, and none of the slab's moves by over about 1.8 Å. Each energy is taken against that layer alone. Whatever the equation names is added to the whole layer. Whether such a layer would form, or last at a process's temperature, isn't tested here.", "the_layer_alone_in_rev-vdW-DF2": {"copies_by_their_bonds": {"Si to 1 Co and 1 Si": 6, "Si to 2 Co and 1 Si": 3, "Si to 1 Co": 2, "Si to 2 Co and 2 Si": 2, "Si to 1 Si": 2, "Si to 2 Co and 3 Si": 1}, "contacts_of_bonding_length_between_copies": {"Si–Si": 22}}, "known_errors": ["Against 9 binding energies of H, O and small molecules on Ru, Rh and Ir, derived from measurements, the mean absolute error was 0.33 eV (29% of the mean size) in rev-vdW-DF2, 0.49 (43%) in r²SCAN+rVV10, 0.33 (29%) in optB88-vdW and 0.29 (25%) in RPBE. In rev-vdW-DF2, all of them were too strong. RPBE's error is mostly that of NH₃ and two alkanes, which it binds too weakly or not at all. In rev-vdW-DF2, 7 differences between them of over 0.2 eV (0.61 on average) were 25% off, and 100% had the right sign. So rev-vdW-DF2 missed our pass mark (0.2 eV and 25%, with differences under 50% off and 85% right in sign). Trends between faces are barely tested. No measured case had a halogen, a precursor or a large ligand, or was on Mo or a compound.", "That check is of clean faces. Among spectators only two values were checked, water's binding among O on Ru and CO's barrier to burning among O on Rh (with 0.44 of a layer, against the measured 0.5), and the mean absolute error was 0.18 eV (20% of the mean size) in rev-vdW-DF2, 0.33 (37%) in r²SCAN+rVV10, 0.18 (21%) in optB88-vdW and 0.27 (30%) in RPBE. These are too few for a pass.", "A lower arrangement may exist. A fragment that is no step's reactant has seldom had such a start.", "Of 161 random states and tops on covered faces, a search twice as long from another seed found one lower by over 0.1 eV for 29 (18%), by 1.12 eV at most, and only a higher one for 25. It found one for 1 of the 2 that had none.", "In 14 random cases with no spin in the narrower cells, VASP's r²SCAN+rVV10 gave the saddles' heights over their two ends within 0.008 eV of this program's on average (1.0% of their mean size), and 0.04 eV at worst."], "search": "The learned potential PET-MAD relaxed 112 starts, and then 64 changes to the lowest. Another learned potential relaxed the lowest again, with more starts. DFT relaxed 4 of the proposed structures.", "reaction": "3 SiH4(g) → SiH3SiHSiH3* + 2.5 H2(g)", "its_energy_eV": {"covered": {"rev-vdW-DF2": -1.02, "r²SCAN+rVV10": -0.99, "optB88-vdW": -1.08, "RPBE": -0.39, "range": "0.69 eV, 79% of their mean size (0.09 eV without RPBE)", "signs": "agree"}, "clean": {"rev-vdW-DF2": -3.5, "r²SCAN+rVV10": -3.95, "optB88-vdW": -3.07, "RPBE": -2.16}}, "rise_from_the_clean_face_eV": {"rev-vdW-DF2": 2.48, "r²SCAN+rVV10": 2.97, "optB88-vdW": 1.98, "RPBE": 1.78, "range": "1.19 eV, 52% of their mean size (0.99 eV without RPBE)", "signs": "agree"}, "in_rev-vdW-DF2": {"bonded": "Si to 1 Si", "bonded_on_the_clean_face": "Si to 1 Co and 1 Si; H to 1 Co (×3); Si to 2 Co and 3 Si; Si to 1 Co", "bonds_to_the_slab_Å": {"Si5–Si(l)": [2.35]}, "own_bonds_Å": {"Si1–H2": 1.5, "Si1–H3": 1.49, "Si1–H4": 1.5, "Si1–Si5": 2.35, "Si5–H6": 1.5, "Si5–Si7": 2.35, "Si7–H8": 1.5, "Si7–H9": 1.5, "Si7–H10": 1.5}, "bader_charge_e": 0.05, "bader_charges_e": {"Si1": 1.97, "Si5": 0.63, "Si7": 1.96}, "work_function_eV": {"the_layer_alone": 4.54, "with_it": 4.51}, "wavenumbers_cm-1": "32 43 49 81 96 119 121 155 255 381 414 430 487 489 540 633 671 822 851 900 909 910 913 2101 2131 2135 2144 2145 2149 2150", "structure_Å": "Si1 0.00 0.00 5.71; H2 -0.26 -0.04 7.19; H3 1.10 -0.96 5.39; H4 -1.24 -0.43 5.00; Si5 0.57 2.19 5.07; H6 1.79 2.64 5.83; Si7 -1.19 3.70 5.45; H8 -1.52 3.79 6.90; H9 -2.41 3.23 4.71; H10 -0.82 5.06 4.95; Si(l) 1.00 2.33 2.77"}, "run_times": ["a search for a fragment's layers with the learned potential PET-MAD (120 atoms): 4,148 s on 16 vCPUs (AMD EPYC).", "anneals by molecular dynamics, and relaxations with a learned potential, and not DFT (112 atoms): 157 s on one shared H100.", "relaxations with a learned potential, and not DFT, 2 runs (112 to 122 atoms): 2 to 9 s each on one shared H100.", "rev-vdW-DF2 relaxation of a slab in our DFT code, 9 runs (112 to 122 atoms): 84 to 799 s each on 16 vCPUs (AMD EPYC, Intel Xeon).", "rev-vdW-DF2 single point on a slab in our DFT code, with a search for lower electronic states, 4 runs (112 to 122 atoms): 28 to 900 s each on 16 vCPUs (AMD EPYC, Intel Xeon).", "a search for a fragment's poses with the learned potential PET-MAD (122 atoms): 893 s on 16 vCPUs (Intel Xeon).", "r²SCAN+rVV10 single point on a slab in our DFT code, with a search for lower electronic states, 2 runs (112 to 122 atoms): 271 to 411 s each on 16 vCPUs (Intel Xeon).", "optB88-vdW single point on a slab in our DFT code, with a search for lower electronic states, 2 runs (112 to 122 atoms): 52 to 185 s each on 16 vCPUs (AMD EPYC, Intel Xeon).", "RPBE single point on a slab in our DFT code, with a search for lower electronic states, 2 runs (112 to 122 atoms): 97 to 153 s each on 16 vCPUs (AMD EPYC, Intel Xeon).", "rev-vdW-DF2 force constants of an adsorbate by finite differences in our DFT code, 2 runs (122 atoms): 447 to 517 s each on 16 vCPUs (AMD EPYC)."]}